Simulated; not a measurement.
{"formula": "TiMn2Ga4", "space_group": "I4/mmm", "property": "Bader charges", "method": {"name": "r²SCAN, with Bader's analysis of the density", "program": "our DFT code", "known_error": "In our tests on over 100 crystals, our DFT code's and VASP's mean charges of an element differed by 0.01 e in the median, and by about 0.3 e at most, in perchlorates, where our DFT code's match a calculation with all the electrons."}, "notes": ["A Bader charge is not an oxidation state: in a salt it's usually smaller, and in an alloy it also counts how the atoms share the space.", "Our own script averages the atoms' charges, and gives any maximum of the density on a bond between two like atoms of a non-metal or metalloid to those atoms.", "Electrons between the atoms, as in an electride, count as an atom's unless the density has a maximum there.", "The remaining notes are on the crystal's structure and ground state.", "r²SCAN can give a metal moments that are too large, or that the real one lacks, and can choose the wrong order."], "structure": {"cell": {"a": 6.323, "c": 5.147}, "sites": [["Ti", "2a", 0, 0, 0], ["Mn", "4d", 0, 0.5, 0.25], ["Ga", "8h", 0.2993, 0.2993, 0]], "relaxed_in": "r²SCAN", "starting_structure": "a calculated one from the Alexandria database"}, "values": {"mean_charges_e": {"Ti": 1.23, "Mn": 0.3, "Ga": -0.46}, "mean_basin_volumes_Å3": {"Ti": 12.1, "Mn": 12.3, "Ga": 16.5}}, "ground_state": {"method": "r²SCAN", "program": "our DFT code", "energy_above_hull_meV_per_atom": 74, "magnetic_order": "ferrimagnetic"}, "run_times": {"this_property": ["Our DFT code, r²SCAN single point with Bader charges (7 atoms, 1,280 k-points, spin-polarised): 70 s on 4 vCPUs (AMD EPYC)."]}}